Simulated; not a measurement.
{"formula": "KNa5I6", "space_group": "C2/m", "property": "orbital make-up of the electronic states", "method": {"name": "r²SCAN+rVV10, with Löwdin's projections of the states", "program": "our DFT code", "known_error": "In our tests on 61 crystals, our DFT code and VASP agreed within 0.05 eV on a centre and 1 point on a share nine times in ten, but another choice of orbitals often changes a share by 10 to 60% of itself, and typically moves a centre by 0.1 eV, or by 0.3 for an early metal's d and 0.7 for a metal's p."}, "notes": ["Our DFT code projects the states on free atoms' orbitals, made orthogonal by Löwdin's method, and our own script averages over energy, so counts and shares are approximate.", "A shell's centre is the mean energy of the middle 80% of its filled states, over all its element's atoms, and its marks are the means around their 10% and 90% points. Its count includes its share of the bonds, so a formally empty shell has one too.", "Energies are from the valence-band top, and states are counted down to −17 eV. A shell may have gaps between its marks, so its centre is a mean and needn't be a level. Weight in a distant band can pull a mark far out, and the centre too.", "The shares of the highest filled and the lowest empty state are means over any states that are degenerate with them. Those within 0.3 eV can differ, since a flatter band nearby can outweigh that state.", "These states are calculated without spin–orbit coupling, which would split I 5p.", "The remaining notes are on the crystal's structure and ground state.", "The gap of a halide in r²SCAN+rVV10 is typically 25 to 35% too narrow, by our tests.", "With spin–orbit coupling a gap in r²SCAN+rVV10 is usually too narrow, so it needn't be nearer the real one than the gap without."], "caution": "Some of these results are doubtful; see the notes after them.", "structure": {"cell": {"a": 7.971, "b": 13.807, "c": 7.961, "beta": 109.52}, "sites": [["K", "2a", 0, 0, 0], ["Na", "2d", 0, 0.5, 0.5], ["Na", "4g", 0, 0.3322, 0], ["Na", "4h", 0, 0.1635, 0.5], ["I", "4i", 0.2611, 0, 0.7399], ["I", "8j", 0.2396, 0.326, 0.743]], "relaxed_in": "r²SCAN+rVV10", "starting_structure": "a calculated one from the Alexandria database"}, "values": {"filled_shells": {"K 3p": {"electrons_per_atom": 6.0, "centre_eV": -12.35, "lower_mark_eV": -12.4, "upper_mark_eV": -12.1}, "I 5p": {"electrons_per_atom": 5.7, "centre_eV": -0.91, "lower_mark_eV": -1.8, "upper_mark_eV": -0.3}}, "shares_within_0.3_eV_of_the_valence_band_top_percent": {"I 5p": 99, "the rest": 1}, "shares_within_0.3_eV_of_the_conduction_band_bottom_percent": {"I 5p": 3, "the rest": 97}, "shares_of_the_highest_filled_state_percent": {"I 5p": 100}, "shares_of_the_lowest_empty_state_percent": {"the rest": 100}}, "ground_state": {"method": "r²SCAN+rVV10", "program": "our DFT code", "energy_above_hull_meV_per_atom": 9, "magnetic_order": "none"}, "notes_on_the_results": {"notes": ["The highest energy at which K 3p holds most of the states is −12.32 eV, and the next band begins 0.95 eV above that.", "The rest of the states lies in shells that aren't named, such as most elements' outer s, or in no orbital, as between the atoms. At the conduction-band bottom it is so large that the named shells are a poor description. Most metals' empty p shells aren't projected on, so their neighbours' counts and shares take in part of that weight."]}, "run_times": {"this_property": ["Our DFT code, r²SCAN+rVV10 single point with density of states (12 atoms, 4×4×4 k-mesh, 648-point k-mesh for the density of states): 76 s on 16 vCPUs (Intel Xeon)."]}}